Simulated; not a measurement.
{"series": "Ions by the loss of H from SnH₄₋ₙ(OMe)ₙ, in the gas", "what_changes": "the number of H ligands that OMe replaces, n", "about": "These values are gathered from the members' own records, and the series may have further members that aren't given here. A pair of members is compared in the methods that have both. The methods disagree on it if two put it in opposite orders, each by more than any stated margin, and it's otherwise too close to tell if one is within that margin. Signs are counted likewise. A percentage is null where the mean size is within the margin. Agreement between methods doesn't show that they're right.", "quantities": [{"quantity": "the threshold at 0 K of dissociative attachment, with the electron on what is lost, in eV", "methods_and_checks": ["A threshold is the least energy that an electron has to bring for the parts at rest, with no barrier or resonance calculated, and a negative one means that the step gives out energy. Single points in PySCF, in a triple-zeta basis with diffuse functions (quadruple zeta for CCSD(T)), on ωB97X-D3(BJ) structures, with a shared spin–orbit shift and, unless the value is vertical, zero-point energy. A member may never have been made. Each ion has the lowest form that any start reached. Other isomers weren't searched for, and may lie lower. Thresholds of attachment aren't checked against measurements."], "members": [{"member": "e⁻ + SnH3(OMe) → SnH2(OMe) + H⁻", "ωB97M-V": 2.37, "PBE0-D3(BJ)": 2.42, "r²SCAN-D4": 2.31, "B2GP-PLYP-D3(BJ)": 2.55, "CCSD(T)": 2.44}, {"member": "e⁻ + SnH2(OMe)2 → SnH(OMe)2 + H⁻", "ωB97M-V": 2.31, "PBE0-D3(BJ)": 2.34, "r²SCAN-D4": 2.21, "B2GP-PLYP-D3(BJ)": 2.48, "CCSD(T)": 2.4}, {"member": "e⁻ + SnH(OMe)3 → Sn(OMe)3 + H⁻", "ωB97M-V": 2.23, "PBE0-D3(BJ)": 2.23, "r²SCAN-D4": 2.06, "B2GP-PLYP-D3(BJ)": 2.39, "CCSD(T)": 2.33}], "agreement": {"margin": 0.05, "all methods": {"on_each_member's_sign": {"agree": 3, "disagree": 0}, "on_each_pair's_order": {"agree": 2, "disagree": 0, "too_close_to_tell": 1}}, "PBE0-D3(BJ) against ωB97M-V": {"on_each_member's_sign": {"agree": 3, "disagree": 0}, "on_each_pair's_order": {"agree": 3, "disagree": 0}, "mean_difference": 0.0267, "mean_absolute_difference_as_percent_of_the_mean_size": 1.2, "mean_absolute_difference_in_changes_between_members_as_percent_of_their_mean_size": 35.7}, "r²SCAN-D4 against ωB97M-V": {"on_each_member's_sign": {"agree": 3, "disagree": 0}, "on_each_pair's_order": {"agree": 3, "disagree": 0}, "mean_difference": -0.11, "mean_absolute_difference_as_percent_of_the_mean_size": 4.8, "mean_absolute_difference_in_changes_between_members_as_percent_of_their_mean_size": 78.6}, "B2GP-PLYP-D3(BJ) against ωB97M-V": {"on_each_member's_sign": {"agree": 3, "disagree": 0}, "on_each_pair's_order": {"agree": 3, "disagree": 0}, "mean_difference": 0.17, "mean_absolute_difference_as_percent_of_the_mean_size": 7.4, "mean_absolute_difference_in_changes_between_members_as_percent_of_their_mean_size": 14.3}, "CCSD(T) against ωB97M-V": {"on_each_member's_sign": {"agree": 3, "disagree": 0}, "on_each_pair's_order": {"agree": 2, "disagree": 0, "too_close_to_tell": 1}, "mean_difference": 0.0867, "mean_absolute_difference_as_percent_of_the_mean_size": 3.8, "mean_absolute_difference_in_changes_between_members_as_percent_of_their_mean_size": 21.4}}}, {"quantity": "the threshold at 0 K of dissociative ionisation, in eV", "methods_and_checks": ["A threshold is the least energy that an electron has to bring for the parts at rest, with no barrier or resonance calculated, and a negative one means that the step gives out energy. Single points in PySCF, in a triple-zeta basis with diffuse functions (quadruple zeta for CCSD(T)), on ωB97X-D3(BJ) structures, with a shared spin–orbit shift and, unless the value is vertical, zero-point energy. A member may never have been made. Each ion has the lowest form that any start reached. Other isomers weren't searched for, and may lie lower. The check that follows covers only the members that are marked as within it. On 16 measured thresholds of dissociative ionisation (of halomethanes, three hydrides and three carbonyls), ωB97M-V is off by a mean of 0.25 eV (2.1%), which passes the limit of 3% that was set beforehand, as do its trends."], "members": [{"member": "e⁻ + SnH3(OMe) → SnH2(OMe)⁺ + H + 2 e⁻", "ωB97M-V": 10.43, "PBE0-D3(BJ)": 10.34, "r²SCAN-D4": 10.39, "B2GP-PLYP-D3(BJ)": 10.31, "CCSD(T)": 10.45}, {"member": "e⁻ + SnH2(OMe)2 → SnH(OMe)2⁺ + H + 2 e⁻", "ωB97M-V": 10.43, "PBE0-D3(BJ)": 10.3, "r²SCAN-D4": 10.32, "B2GP-PLYP-D3(BJ)": 10.27, "CCSD(T)": 10.42}, {"member": "e⁻ + SnH(OMe)3 → Sn(OMe)3⁺ + H + 2 e⁻", "ωB97M-V": 10.62, "PBE0-D3(BJ)": 10.45, "r²SCAN-D4": 10.43, "B2GP-PLYP-D3(BJ)": 10.42, "CCSD(T)": 10.57}], "agreement": {"margin": 0.05, "all methods": {"on_each_member's_sign": {"agree": 3, "disagree": 0}, "on_each_pair's_order": {"agree": 1, "disagree": 0, "too_close_to_tell": 2}}, "PBE0-D3(BJ) against ωB97M-V": {"on_each_member's_sign": {"agree": 3, "disagree": 0}, "on_each_pair's_order": {"agree": 2, "disagree": 0, "too_close_to_tell": 1}, "mean_difference": -0.13, "mean_absolute_difference_as_percent_of_the_mean_size": 1.2, "mean_absolute_difference_in_changes_between_members_as_percent_of_their_mean_size": 42.1}, "r²SCAN-D4 against ωB97M-V": {"on_each_member's_sign": {"agree": 3, "disagree": 0}, "on_each_pair's_order": {"agree": 1, "disagree": 0, "too_close_to_tell": 2}, "mean_difference": -0.113, "mean_absolute_difference_as_percent_of_the_mean_size": 1.1, "mean_absolute_difference_in_changes_between_members_as_percent_of_their_mean_size": 78.9}, "B2GP-PLYP-D3(BJ) against ωB97M-V": {"on_each_member's_sign": {"agree": 3, "disagree": 0}, "on_each_pair's_order": {"agree": 2, "disagree": 0, "too_close_to_tell": 1}, "mean_difference": -0.16, "mean_absolute_difference_as_percent_of_the_mean_size": 1.5, "mean_absolute_difference_in_changes_between_members_as_percent_of_their_mean_size": 42.1}, "CCSD(T) against ωB97M-V": {"on_each_member's_sign": {"agree": 3, "disagree": 0}, "on_each_pair's_order": {"agree": 2, "disagree": 0, "too_close_to_tell": 1}, "mean_difference": -0.0133, "mean_absolute_difference_as_percent_of_the_mean_size": 0.3, "mean_absolute_difference_in_changes_between_members_as_percent_of_their_mean_size": 36.8}}}, {"quantity": "the threshold at 0 K of dissociative attachment, with the electron on what remains, in eV", "methods_and_checks": ["A threshold is the least energy that an electron has to bring for the parts at rest, with no barrier or resonance calculated, and a negative one means that the step gives out energy. Single points in PySCF, in a triple-zeta basis with diffuse functions (quadruple zeta for CCSD(T)), on ωB97X-D3(BJ) structures, with a shared spin–orbit shift and, unless the value is vertical, zero-point energy. A member may never have been made. Each ion has the lowest form that any start reached. Other isomers weren't searched for, and may lie lower. Thresholds of attachment aren't checked against measurements."], "members": [{"member": "e⁻ + SnH3(OMe) → SnH2(OMe)⁻ + H", "ωB97M-V": 0.94, "PBE0-D3(BJ)": 0.88, "r²SCAN-D4": 0.87, "B2GP-PLYP-D3(BJ)": 0.9, "CCSD(T)": 0.94}, {"member": "e⁻ + SnH2(OMe)2 → SnH(OMe)2⁻ + H", "ωB97M-V": 0.49, "PBE0-D3(BJ)": 0.45, "r²SCAN-D4": 0.45, "B2GP-PLYP-D3(BJ)": 0.44, "CCSD(T)": 0.52}, {"member": "e⁻ + SnH(OMe)3 → Sn(OMe)3⁻ + H", "ωB97M-V": -0.13, "PBE0-D3(BJ)": -0.15, "r²SCAN-D4": -0.17, "B2GP-PLYP-D3(BJ)": -0.18, "CCSD(T)": -0.09}], "agreement": {"margin": 0.05, "all methods": {"on_each_member's_sign": {"agree": 3, "disagree": 0}, "on_each_pair's_order": {"agree": 3, "disagree": 0}}, "PBE0-D3(BJ) against ωB97M-V": {"on_each_member's_sign": {"agree": 3, "disagree": 0}, "on_each_pair's_order": {"agree": 3, "disagree": 0}, "mean_difference": -0.04, "mean_absolute_difference_as_percent_of_the_mean_size": 7.7, "mean_absolute_difference_in_changes_between_members_as_percent_of_their_mean_size": 3.7}, "r²SCAN-D4 against ωB97M-V": {"on_each_member's_sign": {"agree": 3, "disagree": 0}, "on_each_pair's_order": {"agree": 3, "disagree": 0}, "mean_difference": -0.05, "mean_absolute_difference_as_percent_of_the_mean_size": 9.6, "mean_absolute_difference_in_changes_between_members_as_percent_of_their_mean_size": 2.8}, "B2GP-PLYP-D3(BJ) against ωB97M-V": {"on_each_member's_sign": {"agree": 3, "disagree": 0}, "on_each_pair's_order": {"agree": 3, "disagree": 0}, "mean_difference": -0.0467, "mean_absolute_difference_as_percent_of_the_mean_size": 9.0, "mean_absolute_difference_in_changes_between_members_as_percent_of_their_mean_size": 0.9}, "CCSD(T) against ωB97M-V": {"on_each_member's_sign": {"agree": 3, "disagree": 0}, "on_each_pair's_order": {"agree": 3, "disagree": 0}, "mean_difference": 0.0233, "mean_absolute_difference_as_percent_of_the_mean_size": 4.5, "mean_absolute_difference_in_changes_between_members_as_percent_of_their_mean_size": 3.7}}}]}